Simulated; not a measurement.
{"formula": "K2Hg3Sn2S8", "space_group": "Aea2", "property": "the gap and the moments in a hybrid functional", "method": {"name": "a hybrid functional, starting from the crystal as relaxed in r²SCAN+rVV10", "program": "dft", "settings": {"hybrid": "r2SCANh"}, "run_in": "r²SCANh", "as_run": ["The DFT code calculated the crystal as relaxed in r²SCAN+rVV10, with no atom moved, in r²SCANh, which has 10% exact exchange at every range, with the rest of exchange and correlation from r²SCAN."], "in_general": "Bands and any moments are made self-consistent in the hybrid from the ground state's magnetic order, with atoms held and without spin–orbit coupling. The less a crystal screens, the more exact exchange it needs. In our tests against 125 nonmagnetic solids' measured gaps, HSE06 was mostly nearer where PBE0 gave under 5 eV, which averaged 0.5 too wide. PBE0 was nearer above. Beyond 6.5 eV both fell short. The DFT code gives the levels and the moments, and our own scripts find the band edges among them."}, "notes": ["The DFT code calculated the crystal as relaxed in r²SCAN+rVV10, with no atom moved, in r²SCANh, which has 10% exact exchange at every range, with the rest of exchange and correlation from r²SCAN."], "structure": {"cell": {"a": 19.596, "b": 9.959, "c": 8.32}, "sites": [["K", "8b", 0.1203, 0.213, 0], ["Hg", "4a", 0, 0, 0.3497], ["Hg", "8b", 0.2448, 0.4648, 0.1837], ["Sn", "8b", 0.1315, 0.2188, 0.5017], ["S", "8b", 0.0275, 0.2308, 0.3432], ["S", "8b", 0.124, 0.0163, 0.6608], ["S", "8b", 0.1331, 0.4212, 0.6614], ["S", "8b", 0.2308, 0.2158, 0.343]], "relaxed_in": "r²SCAN+rVV10", "starting_structure": "a measured one from the Crystallography Open Database"}, "values": {"band_gap_by_r²SCANh_in_eV": 2.15}, "notes_on_the_results": {"notes": ["Band gap (r²SCANh): 2.15 eV, indirect, from the zone-boundary point k = (0, 1, 0) to Γ. The least direct gap is 2.86 eV, at Γ. r²SCAN+rVV10's own gap is 1.55 eV, and its least direct gap is 2.23 eV. Here k is in the reciprocal axes of the conventional cell."]}, "run_times": {"this_calculation": ["r²SCANh single point with band energies (30 atoms, 16 k-points, bands at 4 k-points): 1.8 min on 32 vCPUs (AMD EPYC)."]}}